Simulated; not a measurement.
{"title": "HCl replacing SH on (*O)₃Si(SH), on α-cristobalite SiO₂(101) with 4.9 single silanols per nm²", "sort": "exchange of an end group", "process": "chemical etching, by neutral molecules or atoms in a vacuum, with no ions, light or solvent", "equation": "(*O)₃Si(SH) + HCl(g) → (*O)₃SiCl + H₂S(g)", "notation": "A star marks an atom that is bound to the rest of the solid, a dot a dangling bond, and (g) one molecule or atom in the gas.", "surface": "α-cristobalite SiO₂(101) with 4.9 single silanols per nm². On the reacting Si atom, SH took the place of OH.", "molecules": ["HCl, hydrogen chloride"], "series": [{"series": "A molecule breaks one of a surface atom's bonds (the proton's relay: none; the surface: α-cristobalite SiO₂(101) with 4.9 single silanols per nm²; the site: 1; the bond: to SH; the atom's end groups: (SH); the atom's bonds to the solid: 3)", "what_changes": "the etchant", "here": "HCl"}, {"series": "A molecule breaks one of a surface atom's bonds (the etchant: HCl; the proton's relay: none; the surface: α-cristobalite SiO₂(101) with 4.9 single silanols per nm²; the site: 1; the atom's bonds to the solid: 3; the kind of bond: an end group's)", "what_changes": "the atom's end groups", "here": "(SH), bond to SH"}, {"series": "A molecule breaks one of a surface atom's bonds (the etchant: HCl; the proton's relay: none; the atom's end groups: (SH); the atom's bonds to the solid: 3; the kind of bond: an end group's)", "what_changes": "the surface and its site", "here": "α-cristobalite SiO₂(101) with 4.9 single silanols per nm²; site 1; (*O)₃Si(SH); bond to SH"}], "method": {"slab": "The slab was cut from the bulk crystal, with two sheets of tetrahedra. Its lowest layers are held at the bulk's places, and their cut bonds are capped with H. Its top was annealed with the learned potential PET-MAD-S 1.6, and r²SCAN+rVV10 then chose among several forms. For this record DFT relaxed all but the 40 held atoms of the slab's 112 (Si₃₂H₁₆SO₆₃), in a periodic cell of 12.86 by 12.86 Å at 99° (1.63 nm²) that is 25 Å high. The cell's sides and the held atoms' places were set beforehand, with our DFT code, another plane-wave PAW code.", "dft": "Plane-wave PAW DFT in VASP 6.6.1, with a cutoff of 500 eV, the Γ point alone, Gaussian smearing of 0.01 eV and a dipole correction. Each gas is one molecule in a box, at the same cutoff. The PAW datasets are VASP's Cl_h, H_GW, O_GW_new, S_h and Si, whose projectors are applied in real space on slabs. Structures were converged on r²SCAN+rVV10's own forces, to 0.03 eV/Å unless a doubt says otherwise, by our optimiser, in which a learned potential only chooses the next point. Each energy is then a single point from a fresh start, with its total moment held at a whole number. Where a closed shell on a slab had orbitals that polarise easily, or a narrow gap, a start with opposed moments was tried too, and a triplet if that won, if the gap was narrow or, in r²SCAN+rVV10, if one atom had filled and empty levels close together. A molecule with a small gap was tried at other total moments. Other methods began from r²SCAN+rVV10's moments, and on a slab kept an open shell's total. The lowest state is given, and that search can miss a lower one. The values in HSE06-D3(BJ), rev-vdW-DF2 and RPBE are such single points on r²SCAN+rVV10's structures, and not those methods' own minima or saddles. RPBE has no dispersion term, so can put a state that dispersion binds, as it does a large adsorbed molecule, far too high. Short launches in RPBE start each run, seed its spins, and print the charges of r²SCAN+rVV10's orbitals, which they then hold still. Their energies and forces, of which VASP can warn, aren't used. HSE06's exact exchange is on VASP's coarser grid (PRECFOCK = Fast), which by an estimate puts about 1% of such cases off by 0.02 to 0.05 eV, or over 10% of a small value.", "search": "Paths were searched with the potential PET-MAD (PET-MAD-S 1.6, learned from r²SCAN without spin), with D3(BJ) added. From 1 choice of reacting atoms it relaxed 179 poses with the bonds half made, tried to climb from 27 of them to saddles, and drove the bonds from 16 other starts, and found 22 paths, repeats included. 6 of the lowest paths were then tried in DFT. The record gives one that runs downhill from the gas if there is one, and otherwise the lowest, preferring those without side reactions. Each saddle has a negative curvature in DFT, and was followed down on both sides. A lower path, or another reaction altogether, may exist. Any barrier between the gas and the path's start wasn't searched for in DFT. Beside those counts, a second search from 35 new starts, with another learned potential, offered DFT two further paths. The path that is given came from it. The lowest product was also sought by a second search, from new starts. DFT also relaxed 2 adsorbed forms that an earlier search had met on this surface, for this step or another. That gave the adsorbed complex.", "clusters": "A value “on a cluster” is the slab's in HSE06-D3(BJ), plus the named method's less HSE06-D3(BJ)'s on H5ClO3SSi, which is cut from each structure around the reacting atoms, with H on its 3 cut bonds. A gas is its own cluster. Those runs are PySCF's, all-electron and scalar-relativistic (X2C), with density fitting and no counterpoise correction. The functionals are in x2c-TZVPPall with added diffuse functions, and the VV10 and rVV10 terms are evaluated on densities that were converged without them. CCSD(T) is on restricted Hartree–Fock orbitals in x2c-TZVPPall, with a frozen core, and without the empty natural orbitals that MP2 and HSE06 hardly fill. MP2 adds those orbitals and the step to x2c-QZVPPall with diffuse functions, without extrapolating. Whatever the cluster leaves out, such as most of a molecule's binding by dispersion, stays the hybrid's. As a test of the cut, the change from r²SCAN+rVV10 to HSE06-D3(BJ) in the reaction energy differs by 0.01 eV between cluster and slab, or 4% of that value. In six steps of deposition, ωB97M-V's values on a cluster lay a mean 0.07 eV (6%) from its values on the whole slab in our DFT code, mostly binding more, and 0.19 eV (25%) for one adsorption.", "zero_point_terms": "They are harmonic, from the vibrations of 8 atoms at and around the reacting bonds, with all the others held. DFT's are from central differences of 0.03 Å, which soften the turning of an X–H, so that a free H₂'s or HF's reads up to about 200i cm⁻¹. "}, "known_errors": ["Where 17 saddles from the same search were set against experiments, mostly for small molecules on silicon and metals, r²SCAN+rVV10's energy from the gas was off by 0.38 eV on average (70% of their mean size), and too low in 16. Against seven measured activation energies of eliminations from silanes, halodisilanes and germanes in the gas, r²SCAN+rVV10 with zero-point terms was off by 0.18 eV on average (8%), and missed our mark on the changes between like reactions (0.28 eV off, or about 100% of their mean size). On those molecules ωB97M-V (7%) and CCSD(T) (5%) met our marks. The highest step of one atom's removal didn't predict the measured activation energies of eight whole etches of Si and SiO₂, and missed our mark. Three of those, all by halogens or their atoms, had a stage for which no path to a stable product was found, and the other five were off by 0.8 eV on average (about 80%). These checks, and any counts of repeated searches, are from calculations in our DFT code, another code. The quickest 26 of 28 steps that were searched afresh in both codes had the same sort of outcome, though in one a search found only a part of the path. Their r²SCAN+rVV10 barriers and other energies differed by a mean 0.018 eV (under 2%), and by at most 0.05 eV but for two reaction energies (0.13 and 0.28 eV), whose searches probably found different products. The other 2 weren't compared.", "In a random 44 steps with a whole barrier, a harder search from another seed moved that by a mean 0.04 eV (3%), and lowered no highest saddle by over 0.05 eV, but in two it found only a barrier 0.3 or 0.5 eV (5 or 48%) higher. Of eight with a partial or stray path, it lowered one by 1.05 eV (75% of those barriers' mean). Of 11 with no barrier, it gave a saddle in one. ", "Energies are electronic ones, extrapolated to no smearing, with no zero-point, thermal or entropy terms and no spin–orbit coupling. They hold for this slab and coverage, and the slab's size wasn't varied for this case."], "doubts": ["Some of these results are doubtful; see the notes after them."], "reacting_bonds": {"mechanism_searched": "The reacting Si atom gains Cl, and the S atom from which it parts gains H.", "site_and_mechanism": "directly", "bonds_to_form": ["Si81–Cl113", "S111–H114"], "bonds_to_break": ["Cl113–H114", "Si81–S111"]}, "outcome": "Two saddles were found on the path.", "values": [{"quantity": "barrier, for a later part of the step", "definition": "The energy of saddle 2 less that of the adsorbed complex. It's the path's largest rise from a minimum to a later saddle. The path itself starts 1.34 eV above the latter, and no barrier between those two was calculated. Each method takes its own largest such value, among the sound states that it calculated, so in rev-vdW-DF2 it's from the adsorbed complex to saddle 1.", "eV": {"r²SCAN+rVV10": 1.37, "CCSD(T) on a cluster": null, "HSE06-D3(BJ)": 1.41, "rev-vdW-DF2": 1.32, "RPBE": 1.45, "ωB97M-V on a cluster": null}, "agreement": "The slab's 3 methods with dispersion span 0.09 eV, or 7% of r²SCAN+rVV10's value.", "zero_point_term_to_add_eV": {"r²SCAN+rVV10": 0.02}}, {"quantity": "saddle's energy from the gas, for a later part of the step", "definition": "The energy of saddle 2 less that of the reactants apart. It's negative where the saddle lies below the gas's level. Each method takes its own largest such value, among the sound states that it calculated, so in CCSD(T) on a cluster, rev-vdW-DF2 and ωB97M-V on a cluster it's from the reactants apart to saddle 1.", "eV": {"r²SCAN+rVV10": 0.88, "CCSD(T) on a cluster": 1.08, "HSE06-D3(BJ)": 0.9, "rev-vdW-DF2": 0.86, "RPBE": 1.28, "ωB97M-V on a cluster": 0.95}, "agreement": "The slab's 3 methods with dispersion agree on the sign, and span 0.04 eV, or 5% of r²SCAN+rVV10's value. RPBE, without dispersion, has the same sign as r²SCAN+rVV10.", "zero_point_term_to_add_eV": {"r²SCAN+rVV10": 0.07}}, {"quantity": "reverse barrier, for a part of the step", "definition": "The energy of saddle 2 less that of the path's end. It's the largest such rise on the way back from the path's end. Each method takes its own largest such value, among the sound states that it calculated, so in CCSD(T) on a cluster, rev-vdW-DF2 and ωB97M-V on a cluster it's from the path's end to saddle 1.", "eV": {"r²SCAN+rVV10": 1.58, "CCSD(T) on a cluster": 1.81, "HSE06-D3(BJ)": 1.6, "rev-vdW-DF2": 1.49, "RPBE": 1.76, "ωB97M-V on a cluster": 1.68}, "agreement": "The slab's 3 methods with dispersion span 0.11 eV, or 7% of r²SCAN+rVV10's value.", "zero_point_term_to_add_eV": {"r²SCAN+rVV10": 0.02}}, {"quantity": "adsorption energy", "definition": "The energy of the adsorbed complex less that of the reactants apart. It's negative where the gas binds, before it reacts. Only places near the reacting sites were searched.", "eV": {"r²SCAN+rVV10": -0.5, "CCSD(T) on a cluster": null, "HSE06-D3(BJ)": -0.51, "rev-vdW-DF2": -0.46, "RPBE": -0.17, "ωB97M-V on a cluster": null}, "agreement": "The slab's 3 methods with dispersion agree on the sign, and span 0.05 eV, or 10% of r²SCAN+rVV10's value. RPBE, without dispersion, has the same sign as r²SCAN+rVV10.", "zero_point_term_to_add_eV": {"r²SCAN+rVV10": 0.06}}, {"quantity": "reaction energy", "definition": "The energy of the products apart less that of the reactants apart. It's negative where the step releases energy. The surface after was relaxed from this path's end, and may not be in its lowest form.", "eV": {"r²SCAN+rVV10": -0.26, "CCSD(T) on a cluster": -0.27, "HSE06-D3(BJ)": -0.23, "rev-vdW-DF2": -0.2, "RPBE": -0.35, "ωB97M-V on a cluster": -0.27}, "agreement": "The slab's 3 methods with dispersion agree on the sign, and span 0.06 eV, or 23% of r²SCAN+rVV10's value. RPBE, without dispersion, has the same sign as r²SCAN+rVV10.", "zero_point_term_to_add_eV": {"r²SCAN+rVV10": 0.0}}, {"quantity": "reaction energy before anything leaves", "definition": "The energy of the path's end less that of the reactants apart.", "eV": {"r²SCAN+rVV10": -0.7, "CCSD(T) on a cluster": -0.73, "HSE06-D3(BJ)": -0.7, "rev-vdW-DF2": -0.63, "RPBE": -0.49, "ωB97M-V on a cluster": -0.73}, "agreement": "The slab's 3 methods with dispersion agree on the sign, and span 0.07 eV, or 10% of r²SCAN+rVV10's value. RPBE, without dispersion, has the same sign as r²SCAN+rVV10.", "zero_point_term_to_add_eV": {"r²SCAN+rVV10": 0.05}}, {"quantity": "desorption energy of what leaves", "definition": "The energy of the products apart less that of the path's end. It includes the surface's relaxation afterwards, and no barrier to it was searched for.", "eV": {"r²SCAN+rVV10": 0.44, "CCSD(T) on a cluster": 0.46, "HSE06-D3(BJ)": 0.47, "rev-vdW-DF2": 0.43, "RPBE": 0.14, "ωB97M-V on a cluster": 0.46}, "agreement": "The slab's 3 methods with dispersion agree on the sign, and span 0.04 eV, or 9% of r²SCAN+rVV10's value. RPBE, without dispersion, has the same sign as r²SCAN+rVV10.", "zero_point_term_to_add_eV": {"r²SCAN+rVV10": -0.06}}], "notes": ["A separate search over sites and conformers found no product of this equation alone that lies more than 0.05 eV below this path's.", "No rate is given, since the barrier or the vibrations that were calculated don't support one.", "CCSD(T) on a cluster gave no energy for the adsorbed complex. That calculation wasn't run.", "ωB97M-V on a cluster gave no energy for the adsorbed complex. That calculation wasn't run."], "states": {"about": "All of these are r²SCAN+rVV10's, unless a key names another method. An atom's number is its place in the cell, and a bonded neighbour is any atom within about 1.3 times the sum of the covalent radii, which at a saddle can be a mere contact. Energies count from the surface before the step, with any arriving gas far away. An imaginary wavenumber is from DFT's curvature along a direction that the optimiser's model gave, so its size is roughly a lower limit. Stiff vibrations are the harmonic ones above 1300 cm⁻¹, of the atoms around the reacting bonds alone. A slab's gap and edges are those of the whole thin slab at its k-points, surface states and underside included, so they aren't the material's own. Where a molecule has no bound empty level, its LUMO is a state of its box. The dipole is the whole cell's, and is positive where its positive end is on top. Bader's charges are from VASP's smooth valence density, in basins that critic2 found, and in tests lay up to 0.23 e from those of our DFT code (about 6% of Si's, and 10% of H's). ", "in_order": [{"state": "the surface before the step", "is": "a minimum", "lengths_Å": {"Si81–S111": 2.13}, "stiff_vibrations_per_cm": [2562], "bonded_neighbours_Å": {"Si81": "O85 1.62, O57 1.62, O78 1.62, S111 2.13", "S111": "H112 1.35, Si81 2.13"}, "bader_charges_e": {"Si81": 3.12, "S111": -0.7}, "gap_eV": {"r²SCAN+rVV10": 5.68, "HSE06-D3(BJ)": 6.45}, "band_edges_from_the_vacuum_eV": {"r²SCAN+rVV10": {"highest_filled": -7.3, "lowest_empty": -1.63}, "HSE06-D3(BJ)": {"highest_filled": -7.9, "lowest_empty": -1.45}}, "dipole_e_Å": -0.17}, {"state": "the arriving gas", "is": "a molecule of HCl", "lengths_Å": {"Cl113–H114": 1.28}, "stiff_vibrations_per_cm": [2979], "bonded_neighbours_Å": {"Cl113": "H114 1.28", "H114": "Cl113 1.28"}, "bader_charges_e": {"Cl113": -0.3, "H114": 0.3}, "homo_lumo_gap_eV": {"r²SCAN+rVV10": 7.79, "HSE06-D3(BJ)": 8.3}}, {"state": "the adsorbed complex", "is": "a minimum off the path, the lowest that was found with the gas whole, which may lie at another site", "energy_eV": -0.5, "lengths_Å": {"Cl113–H114": 1.34, "H114–O98": 1.6, "Cl113–H104": 2.33}, "stiff_vibrations_per_cm": [2119, 2565], "bonded_neighbours_Å": {"O98": "H102 0.98, Si74 1.64", "H104": "O100 0.97", "Cl113": "H114 1.34", "H114": "Cl113 1.34"}, "bader_charges_e": {"O98": -1.48, "H104": 0.65, "Cl113": -0.47, "H114": 0.45, "sum over the atoms from the gas": -0.02}, "gap_eV": {"r²SCAN+rVV10": 5.78, "HSE06-D3(BJ)": 6.55}, "dipole_e_Å": -0.23}, {"state": "the path's start", "is": "a minimum", "energy_eV": 0.84, "lengths_Å": {"Si81–Cl113": 3.13, "S111–H114": 1.34, "Cl113–H114": 2.79, "Si81–S111": 2.23}}, {"state": "saddle 1", "is": "a saddle", "energy_eV": 0.86, "lengths_Å": {"Si81–Cl113": 2.74, "S111–H114": 1.34, "Cl113–H114": 2.83, "Si81–S111": 2.25}, "angles_deg": {"H114–Cl113–Si81": 59, "S111–Si81–Cl113": 70, "Cl113–H114–S111": 78, "Si81–S111–H114": 96}, "stiff_vibrations_per_cm": [2367, 2683], "bonded_neighbours_Å": {"Si81": "O78 1.59, O85 1.60, O57 1.65, S111 2.25", "S111": "H114 1.34, H112 1.37, Si81 2.25", "Cl113": "none", "H114": "S111 1.34"}, "bader_charges_e": {"Si81": 3.13, "S111": -0.08, "Cl113": -0.75, "H114": 0.05}, "gap_eV": {"r²SCAN+rVV10": 4.67, "HSE06-D3(BJ)": 5.52}, "dipole_e_Å": 0.02}, {"state": "intermediate 1", "is": "a minimum", "energy_eV": 0.81, "lengths_Å": {"Si81–Cl113": 2.33, "S111–H114": 1.34, "Cl113–H114": 2.83, "Si81–S111": 2.34}}, {"state": "saddle 2", "is": "a saddle", "energy_eV": 0.88, "lengths_Å": {"Si81–Cl113": 2.18, "S111–H114": 1.34, "Cl113–H114": 2.75, "Si81–S111": 2.65}, "angles_deg": {"H114–Cl113–Si81": 77, "S111–Si81–Cl113": 74, "Cl113–H114–S111": 84, "Si81–S111–H114": 96}, "stiff_vibrations_per_cm": [2378, 2700], "bonded_neighbours_Å": {"Si81": "O78 1.62, O85 1.62, O57 1.67, Cl113 2.18, S111 2.65", "S111": "H114 1.34, H112 1.36, Si81 2.65", "Cl113": "Si81 2.18", "H114": "S111 1.34"}, "bader_charges_e": {"Si81": 3.09, "S111": -0.03, "Cl113": -0.75, "H114": -0.02}, "gap_eV": {"r²SCAN+rVV10": 5.43, "HSE06-D3(BJ)": 6.19}, "dipole_e_Å": 0.16}, {"state": "the path's end", "is": "a minimum", "energy_eV": -0.7, "lengths_Å": {"Si81–Cl113": 2.03, "S111–H114": 1.34, "Cl113–H114": 3.39, "Si81–S111": 5.41}, "stiff_vibrations_per_cm": [2612, 2685], "bonded_neighbours_Å": {"Si81": "O85 1.61, O78 1.61, O57 1.62, Cl113 2.03", "S111": "H114 1.34, H112 1.35", "Cl113": "Si81 2.03", "H114": "S111 1.34"}, "bader_charges_e": {"Si81": 3.18, "S111": 0.07, "Cl113": -0.76, "H114": -0.04}, "gap_eV": {"r²SCAN+rVV10": 5.5, "HSE06-D3(BJ)": 6.21}, "dipole_e_Å": 0.07}, {"state": "the surface after the step", "is": "a minimum", "lengths_Å": {"Si81–Cl113": 2.04}, "bonded_neighbours_Å": {"Si81": "O85 1.61, O57 1.61, O78 1.61, Cl113 2.04", "Cl113": "Si81 2.04"}, "bader_charges_e": {"Si81": 3.18, "Cl113": -0.76}, "gap_eV": {"r²SCAN+rVV10": 6.62, "HSE06-D3(BJ)": 7.66}, "band_edges_from_the_vacuum_eV": {"r²SCAN+rVV10": {"highest_filled": -8.12, "lowest_empty": -1.5}, "HSE06-D3(BJ)": {"highest_filled": -9.05, "lowest_empty": -1.38}}, "dipole_e_Å": -0.05}, {"state": "the leaving gas", "is": "a molecule of H₂S", "lengths_Å": {"S111–H114": 1.34}, "stiff_vibrations_per_cm": [2692, 2705], "bonded_neighbours_Å": {"S111": "H112 1.34, H114 1.34", "H114": "S111 1.34"}, "bader_charges_e": {"S111": 0.11, "H114": -0.05}, "homo_lumo_gap_eV": {"r²SCAN+rVV10": 6.17, "HSE06-D3(BJ)": 6.46}}]}, "structures": {"about": "Positions in Å of the reacting groups and the atoms that hold them, with the vacuum along +z. The minima and saddles are r²SCAN+rVV10's. The slab is periodic in its plane, so two bonded atoms may be printed a cell apart.", "the path's start": "O57 5.26 11.04 11.76; O78 3.77 13.08 12.33; Si81 5.10 12.32 12.73; O85 6.44 13.17 12.82; S111 4.70 11.42 14.73; H112 5.22 10.18 14.45; Cl113 4.34 14.23 15.10; H114 5.82 11.87 15.33", "saddle 1": "O57 5.26 11.07 11.80; O78 3.75 13.05 12.34; Si81 5.09 12.35 12.83; O85 6.50 13.11 12.81; S111 4.71 11.17 14.70; H112 5.14 9.92 14.33; Cl113 4.59 14.04 14.92; H114 5.84 11.53 15.32", "saddle 2": "O57 5.31 11.07 11.95; O78 3.78 13.06 12.39; Si81 5.11 12.36 13.00; O85 6.53 13.11 12.77; S111 4.12 10.50 14.61; H112 4.54 9.26 14.24; Cl113 4.92 13.30 14.96; H114 5.06 10.62 15.55", "the path's end": "O57 5.28 11.11 11.68; O78 3.74 13.09 12.41; Si81 5.09 12.29 12.77; O85 6.34 13.29 12.83; S111 2.17 8.91 15.83; H112 3.24 8.64 15.05; Cl113 4.88 11.49 14.63; H114 2.91 9.65 16.67"}, "notes_on_the_results": {"doubts": ["The path's start lies 1.34 eV above the adsorbed complex. No path up to it was converged, so a higher saddle may lie there.", "At the path's start Cl113–H114 parted already. No saddle was located for that, and one may lie higher.", "Another proposed path, which might be lower, came to nothing in DFT. It reacted in another way first."]}, "run_times": ["relaxations with the learned potential PET-MAD and D3(BJ) (112 atoms): 74 s on 8 vCPUs (Intel Xeon).", "search for the step's paths with the learned potential PET-MAD and D3(BJ) (114 atoms): 6,587 s on 16 vCPUs (AMD EPYC).", "starts for a second search with the learned potential PET-MAD and D3(BJ) (114 atoms): 463 s on 8 vCPUs (AMD EPYC).", "searches for saddles and their ends with a learned potential, and not DFT (114 atoms): 114 s on one shared H100.", "single points on a second search's paths with the learned potential PET-MAD and D3(BJ) (114 atoms): 391 s on 4 vCPUs (AMD EPYC).", "search for the lowest product with the learned potential PET-MAD and D3(BJ) (114 atoms): 239 s on 16 vCPUs (Intel Xeon).", "first guesses at the step's saddles with the learned potential PET-MAD and D3(BJ) (114 atoms): 270 s on 16 vCPUs (Intel Xeon).", "relaxations with a learned potential, and not DFT (111 atoms): 17 s on one shared H100.", "checks of the proposed structures with the learned potential PET-MAD and D3(BJ) (114 atoms): 43 s on 8 vCPUs (AMD EPYC).", "single points of a molecule or a capped cluster in HSE06-D3(BJ), ωB97M-V, r²SCAN+rVV10, in a triple-zeta basis, in PySCF, 7 runs (2 to 11 atoms): 6 to 87 s each on 8 vCPUs (AMD EPYC).", "CCSD(T) of a molecule or a capped cluster in a triple-zeta basis, with MP2 in a quadruple-zeta one, in PySCF, 7 runs (2 to 11 atoms): 7 to 166 s each on 8 vCPUs (AMD EPYC)."]}